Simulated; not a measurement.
{"formula": "Ca2MgPt2", "space_group": "C2/c", "property": "plasma frequency and Fermi velocity", "method": {"name": "r²SCAN", "program": "The DFT code and BoltzTraP2 26.3.1", "known_error": "In our tests on 28 metals, its plasma frequencies missed the measured ones by 13% in the median and were mostly too high, most of all in the magnets Fe and FeSn, at 1.7 and 2.6 times the measured."}, "notes": ["BoltzTraP2 interpolated the bands from 690 irreducible k-points. The sums over the Fermi surface are at 300 K, without spin–orbit coupling. The plasma frequency is Drude's, unscreened. All electrons are taken to have one mean free path λ, which isn't calculated. Correlations that make electrons heavier are left out."], "caution": "The crystal's structure or ground state is in some doubt; see the notes after the results.", "values": {"plasma_frequency_eV": 3.43, "rms_fermi_velocity_1e5_m_per_s": 5.37, "resistivity_times_mean_free_path_1e-16_ohm_m2": 23.8, "lowest_plasma_frequency_eV": 2.58, "highest_plasma_frequency_eV": 3.97, "resistivity_times_mean_free_path_along_best_axis_1e-16_ohm_m2": 18.3, "resistivity_times_mean_free_path_along_worst_axis_1e-16_ohm_m2": 37.3}, "structure": {"cell": {"a": 10.109, "b": 5.674, "c": 8.009, "beta": 104.04}, "sites": [["Ca", "8f", 0.1491, 0.1425, 0.1474], ["Mg", "4e", 0, 0.6181, 0.25], ["Pt", "8f", 0.1353, 0.3586, 0.5068]], "relaxed_in": "r²SCAN", "starting_structure": "a calculated one from the Alexandria database"}, "ground_state": {"method": "r²SCAN", "program": "dft", "energy_above_hull_meV_per_atom": 9, "magnetic_order": "none"}, "notes_on_the_results": {"notes": ["The plasma frequency is 3.97 eV at 9° from [10−1], 3.60 along b and 2.58 at 23° from [101], with a root mean square of 3.43. On their own k-mesh, these sums have 0.35 states per eV and atom at the Fermi level.", "The resistivity times λ is 18.3 × 10⁻¹⁶ Ω m² at 8° from [10−1], 22.5 along b and 37.3 at 21° from [101], with a harmonic mean of 23.8.", "The remaining notes are on the crystal's structure and ground state.", "The crystal lies 9 meV per atom above another structure of this formula, one from the Materials Project in space group Immm."]}, "run_times": {"this_property": ["r²SCAN single point with band energies, 5 runs (10 atoms, 200 k-points): from 12 s (bands at 93 k-points) to 28 s (bands at 690 k-points) on 16 vCPUs (AMD EPYC), summing to 1.8 min.", "BoltzTraP2, band interpolation and Boltzmann transport, 3 runs (10 atoms, 5 bands): from 3 s (93 irreducible k-points) to 5 s (690 irreducible k-points) on 4 vCPUs (Intel Xeon), summing to 12 s.", "Together these used 29 vCPU-minutes."]}}